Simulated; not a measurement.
{"fragment": "Ru(CO)5", "formula": "RuC5O5", "face": "RuAl(100)", "about": "Part of a network of reactions for the thermal atomic layer deposition of RuAl on itself. The slab was cut from the crystal at rev-vdW-DF2's lattice (a = 2.993 Å), and is 8.8 Å thick, with its lowest 57% of atoms held and Al outermost. In rev-vdW-DF2 it had the lowest surface energy of 8 endings of 5 low-index faces that aren't polar, each in its smallest cell, at chemical potentials midway between those of the film's equilibria with its two neighbouring solids. In rev-vdW-DF2's tests of this slab with Cl, CO and an adatom, a finer k-mesh than the energies' moved an energy of adsorption by up to 0.02 eV (0.9%), a wider cell (where the site was the same) by 0.02 eV (0.9%), and more held layers by 0.02 eV (1.2%), where the percentages are of those energies' mean size.", "method": "Plane-wave PAW DFT. rev-vdW-DF2 made the structures and vibrations, from starts that learned potentials proposed, and r²SCAN+rVV10, optB88-vdW and RPBE are single points on those structures. optB88-vdW is close kin to rev-vdW-DF2, so their agreement shows little, and RPBE has no dispersion, so it binds large fragments too weakly. A star marks what is adsorbed. Each fragment is alone in its cell on a clean face, where a film that grows is crowded and rough. Energies are electronic, with no zero-point energy unless they say so. The slab is Al72Ru54, with its lowest 72 atoms held, in a cell of 1.61 nm² by 27.5 Å, with a dipole correction. Its k-mesh is 2×2 shifted for structures and 3×3 for energies, which are extrapolated from a Gaussian smearing of 0.2 eV. Each energy had a search for lower electronic states. rev-vdW-DF2's also tested for a magnet, and the other methods have spin only where it found one. Free molecules and solids were relaxed in rev-vdW-DF2 too, in cells and meshes of their own, and each method has one cutoff for them and the slab. Atoms count as bonded within 1.22 times the sum of their covalent radii plus 0.1 Å, and hollows of different stacking aren't told apart. Wavenumbers are with the slab held still, so by the reduced mass the stretch of a bond to one of its atoms is too low, by up to about half where that atom is much the lighter.", "search": "The learned potential PET-MAD relaxed 112 starts, which were made by bringing the free molecule down onto the face, and as that could put its centre on the slab, 72 more that were docked. It then tried 96 changes to the lowest. Another learned potential relaxed 144 more starts. DFT relaxed 4 of the proposed structures.", "known_errors": ["Against 9 binding energies of H, O and small molecules on Ru, Rh and Ir, derived from measurements, the mean absolute error was 0.33 eV (29% of the mean size) in rev-vdW-DF2, 0.49 (43%) in r²SCAN+rVV10, 0.33 (29%) in optB88-vdW and 0.29 (25%) in RPBE. In rev-vdW-DF2, all of them were too strong. RPBE's error is mostly that of NH₃ and two alkanes, which it binds too weakly or not at all. In rev-vdW-DF2, 7 differences between them of over 0.2 eV (0.61 on average) were 25% off, and 100% had the right sign. So rev-vdW-DF2 missed our pass mark (0.2 eV and 25%, with differences under 50% off and 85% right in sign). Trends between faces are barely tested. No measured case had a halogen, a precursor or a large ligand, or was on Mo or a compound.", "In all 26 whole reactions that were checked against tabulated enthalpies (of metal halides, carbonyls and RuO₄), all four methods put the way from the gaseous precursor to the film too far uphill, by a mean 1.6 to 1.9 eV a molecule (47% to 57% of the mean size). Their spread doesn't show this error, and how it's shared among the steps is unknown.", "A random 75 early fragments were searched again, about three times as hard and from another seed. In rev-vdW-DF2 that found a state over 0.1 eV lower (3% of a mean formation energy) in 6 of them, by at most 0.8 eV. The larger ones among them had had about 50 to 65 starts on PET-MAD, where later ones have 112."], "adsorption_energy_eV": {"reaction": "Ru(CO)5(g) → Ru(CO)5*", "rev-vdW-DF2": -2.18, "r²SCAN+rVV10": -2.3, "optB88-vdW": -2.15, "RPBE": -0.41, "range": "1.89 eV, 107% of their mean size (0.15 eV without RPBE)", "signs": "agree"}, "formation_energy_eV": {"reaction": "Ru(solid) + 5 CH4(g) + 5 H2O(g) → Ru(CO)5* + 15 H2(g)", "rev-vdW-DF2": 8.16, "r²SCAN+rVV10": 9.42, "optB88-vdW": 7.68, "RPBE": 10.01, "range": "2.33 eV, 26% of their mean size (1.74 eV without RPBE)", "signs": "agree"}, "desorption": {"about": "Whole, by detailed balance with an ideal gas, assuming that every collision sticks with no barrier, on 15 sites a nm². It may react sooner. The adsorbate's atoms vibrate harmonically on a rigid slab, with imaginary modes and those under 50 cm⁻¹ raised to that, which understates the entropy of what is loosely bound.", "°C": [200, 300, 400], "rev-vdW-DF2_zero_point_change_on_adsorbing_eV": -0.03, "free_energy_of_adsorption_at_10_Pa_eV": {"rev-vdW-DF2": [-0.66, -0.33, -0.01], "r²SCAN+rVV10": [-0.78, -0.46, -0.14], "optB88-vdW": [-0.63, -0.31, 0.01]}, "log10_rate_constant_per_s": {"rev-vdW-DF2": [-3.3, 0.8, 3.6], "r²SCAN+rVV10": [-4.6, -0.4, 2.6], "optB88-vdW": [-3.0, 1.0, 3.7], "range": [1.6, 1.4, 1.1]}, "unbound_at_this_structure_or_too_weakly_bound_for_a_rate_in": ["RPBE"]}, "in_rev-vdW-DF2": {"bonded": "Ru to 2 Al; C to 4 Al and 1 Ru (×2); O to 2 Al (×2)", "bonds_to_the_slab_Å": {"Ru1–Al(s)": [2.73, 2.73], "C6–Ru(s)": [2.09], "C6–Al(s)": [2.19, 2.19, 2.39, 2.39], "O7–Al(s)": [1.97, 1.97], "C8–Ru(s)": [2.04], "C8–Al(s)": [2.25, 2.25, 2.35, 2.35], "O9–Al(s)": [1.97, 1.97]}, "own_bonds_Å": {"Ru1–C2": 1.93, "C2–O3": 1.16, "Ru1–C4": 1.92, "C4–O5": 1.16, "Ru1–C6": 2.08, "C6–O7": 1.45, "Ru1–C8": 2.11, "C8–O9": 1.44, "Ru1–C10": 1.97, "C10–O11": 1.15}, "bader_charge_e": -4.09, "bader_charges_e": {"Ru1": 0.56, "C2": 0.92, "O3": -1.12, "C4": 0.91, "O5": -1.12, "C6": -0.77, "O7": -1.33, "C8": -0.65, "O9": -1.33, "C10": 0.96, "O11": -1.12}, "work_function_eV": {"clean": 3.39, "with_it": 4.09}, "d_band_centre_of_the_bonded_atoms_when_clean_eV": -1.23, "largest_move_of_a_slab_atom_Å": 0.26, "wavenumbers_cm-1": "26 35 58 70 73 85 103 120 158 232 254 324 336 365 377 398 407 423 435 439 456 478 490 498 517 544 621 652 845 866 1959 1973 2024", "poses_and_their_eV_above_it_on_the_structures_mesh": [["Ru to 2 Al; C to 4 Al and 1 Ru (×2); O to 2 Al (×2)", 0.0], ["Ru to 2 Al; C to 4 Al and 1 Ru; O to 2 Al; C to 2 Al and 1 Ru; O to 1 Al", 0.09]], "structure_Å": "Ru1 0.00 0.00 2.44; C2 -1.67 -0.31 3.35; O3 -2.71 -0.49 3.83; C4 0.38 1.67 3.33; O5 0.62 2.69 3.80; C6 0.98 -0.99 0.89; O7 1.94 -1.95 1.38; C8 -0.99 0.98 0.86; O9 -1.93 1.93 1.39; C10 1.03 -1.06 3.74; O11 1.62 -1.68 4.51; Al(s) -1.11 -1.18 0.24; Al(s) 1.17 1.10 0.23; Ru(s) 1.03 -1.03 -1.20; Al(s) 3.20 -1.21 0.06; Al(s) 1.20 -3.21 0.06; Ru(s) -1.00 0.99 -1.18; Al(s) -1.17 3.18 0.07; Al(s) -3.19 1.17 0.07"}, "run_times": ["a search for a fragment's poses with the learned potential PET-MAD (137 atoms): 2,208 s on 16 vCPUs (AMD EPYC).", "relaxations with a learned potential, and not DFT (137 atoms): 22 s on one shared H100.", "rev-vdW-DF2 relaxation of a slab, 5 runs (126 to 137 atoms): 84 to 628 s each on 16 vCPUs (AMD EPYC).", "rev-vdW-DF2 single point on a slab, with a search for lower electronic states, 4 runs (126 to 137 atoms): 52 to 442 s each on 16 vCPUs (AMD EPYC).", "r²SCAN+rVV10 single point on a slab, with a search for lower electronic states, 2 runs (126 to 137 atoms): 325 to 405 s each on 16 vCPUs (AMD EPYC).", "optB88-vdW single point on a slab, with a search for lower electronic states, 2 runs (126 to 137 atoms): 91 to 128 s each on 16 vCPUs (AMD EPYC).", "RPBE single point on a slab, with a search for lower electronic states, 2 runs (126 to 137 atoms): 63 to 90 s each on 16 vCPUs (AMD EPYC).", "rev-vdW-DF2 force constants of an adsorbate by finite differences in the DFT code, 2 runs (137 atoms): 1,096 to 1,376 s each on 16 vCPUs (AMD EPYC)."]}